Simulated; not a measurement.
{"formula": "MgHf4InN2", "space_group": "P-6m2", "property": "plasma frequency and Fermi velocity", "method": {"name": "r²SCAN", "program": "The DFT code and BoltzTraP2 26.3.1", "known_error": "In our tests on 28 metals, its plasma frequencies missed the measured ones by 13% in the median and were mostly too high, most of all in the magnets Fe and FeSn, at 1.7 and 2.6 times the measured."}, "notes": ["BoltzTraP2 interpolated the bands from 2030 irreducible k-points. The sums over the Fermi surface are at 300 K, without spin–orbit coupling. The plasma frequency is Drude's, unscreened. All electrons are taken to have one mean free path λ, which isn't calculated. Correlations that make electrons heavier are left out."], "structure": {"cell": {"a": 3.234, "c": 14.999}, "sites": [["Mg", "1a", 0, 0, 0], ["Hf", "2g", 0, 0, 0.3366], ["Hf", "2h", "1/3", "2/3", 0.1713], ["In", "1d", "1/3", "2/3", 0.5], ["N", "2i", "2/3", "1/3", 0.2538]], "relaxed_in": "r²SCAN", "starting_structure": "a calculated one from the Open Quantum Materials Database"}, "values": {"plasma_frequency_eV": 3.09, "rms_fermi_velocity_1e5_m_per_s": 3.76, "resistivity_times_mean_free_path_1e-16_ohm_m2": 21.3, "lowest_plasma_frequency_eV": 2.81, "highest_plasma_frequency_eV": 3.22, "resistivity_times_mean_free_path_along_best_axis_1e-16_ohm_m2": 20.3, "resistivity_times_mean_free_path_along_worst_axis_1e-16_ohm_m2": 23.6}, "ground_state": {"method": "r²SCAN", "program": "dft", "energy_above_hull_meV_per_atom": 53, "magnetic_order": "none"}, "notes_on_the_results": {"notes": ["The plasma frequency is 3.22 eV in the ab plane and 2.81 along c, with a root mean square of 3.09. On their own k-mesh, these sums have 0.44 states per eV and atom at the Fermi level.", "The resistivity times λ is 20.3 × 10⁻¹⁶ Ω m² in the ab plane and 23.6 along c, with a harmonic mean of 21.3."]}, "run_times": {"this_property": ["r²SCAN single point with band energies, 2 runs (8 atoms, 432 k-points): 20 s (bands at 72 k-points) and 32 s (bands at 132 k-points) on 4 vCPUs (AMD EPYC).", "r²SCAN single point with band energies, 7 runs (8 atoms, 432 k-points): from 17 s (bands at 320 k-points) to 47 s (bands at 2,030 k-points) on 16 vCPUs (AMD EPYC), summing to 2.7 min.", "BoltzTraP2, band interpolation and Boltzmann transport, 5 runs (8 atoms, 6 bands): from 5 s (132 irreducible k-points) to 38 s (2,030 irreducible k-points) on 4 vCPUs (AMD EPYC), summing to 63 s.", "Together these used 51 vCPU-minutes."]}}